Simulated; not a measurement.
{"step": "hfac* + CH3OH* → Hhfac* + CH3O*", "abbreviations": {"Hhfac": "hexafluoroacetylacetone (enol), C5H2O2F6", "hfac": "hexafluoroacetylacetonate, C5HO2F6"}, "face": "Ir(211)", "about": "Part of a network of reactions for the thermal atomic layer deposition of Ir on itself. The slab was cut from the crystal at rev-vdW-DF2's lattice (a = 3.859 Å), and is 8.5 Å thick, with its lowest 50% of atoms held. It has (111) terraces three atoms wide, between (100) steps. In rev-vdW-DF2's tests of this slab with Cl, CO and an adatom, a finer k-mesh than the energies' moved an energy of adsorption by up to 0.008 eV (0.4%), a wider cell (where the site was the same) by 0.009 eV (0.5%), and more held layers by 0.02 eV (1.2%), where the percentages are of those energies' mean size.", "method": "Plane-wave PAW DFT in our DFT code. rev-vdW-DF2 made the structures and vibrations, from starts that learned potentials proposed, and r²SCAN+rVV10, optB88-vdW and RPBE are single points on those structures. optB88-vdW is close kin to rev-vdW-DF2, so their agreement shows little, and RPBE has no dispersion, so it binds large fragments too weakly. A star marks what is adsorbed. Each fragment is alone in its cell on a clean face, where a film that grows is crowded and rough. Energies are electronic, with no zero-point energy unless they say so. The slab is Ir120, with its lowest 60 atoms held, in a cell of 1.82 nm² by 27.5 Å, with a dipole correction. Its k-mesh is 2×2 shifted for structures and 2×2 shifted for energies, which are extrapolated from a Gaussian smearing of 0.2 eV. Each energy had a search for lower electronic states. rev-vdW-DF2's also tested for a magnet, and the other methods have spin only where it found one. Wavenumbers are with the slab held still, so by the reduced mass the stretch of a bond to one of its atoms is too low, by up to about half where that atom is much the lighter. Reactants and products are each at their lowest found, and apart, from runs that aren't among those timed here. Atoms count as bonded within 1.22 times the sum of their covalent radii plus 0.1 Å, and hollows of different stacking aren't told apart.", "search": "The learned potential PET-MAD began 18 scans and 40 guesses with the bonds half made, and refined the lowest, which it also tried at 24 other places. Another learned potential climbed from 32 copies of the lowest tops. DFT tried 3 of the lowest paths, and a lower one may exist. Moves between sites and conformers are taken to be faster than the step. One calculator jumped between all these structures, which is the likely cause of any warning on its trajectory's energy.", "known_errors": ["Against 15 barriers of small molecules on Ru, Rh, Ir and NiAl, derived from measurements (three are those of functionals that match molecular beams, one of them RPBE), the mean absolute error was 0.41 eV (46% of the mean size) in rev-vdW-DF2, 0.50 (55%) in r²SCAN+rVV10, 0.35 (39%) in optB88-vdW and 0.16 (18%) in RPBE. On average rev-vdW-DF2 put the 7 from the gas 0.56 eV (77%) too low, the 5 splittings on the surface 0.29 eV (31%) too low and the 3 recombinations 0.28 eV (22%) too high. In rev-vdW-DF2, 29 differences between them of over 0.2 eV (0.87 on average) were 58% off, and 86% had the right sign. So rev-vdW-DF2 missed our pass mark (0.2 eV and 25%, with differences under 50% off and 85% right in sign). RPBE met it. Trends between faces are barely tested. No measured case had a halogen, a precursor or a large ligand, or was on Mo or a silicide.", "A random 162 steps were searched again on PET-MAD alone, about three times as hard and from another seed. In rev-vdW-DF2 its top was over 0.1 eV lower (about 14% of a typical barrier) in 24, and that much higher in 11. Only 10 of the lower ones were converged saddles that lead to the products, and those were at most 0.5 eV lower.", "As a test of the program alone, VASP made r²SCAN+rVV10 single points on the same structures for 1099 steps of smaller fragments without spin. Its barriers differed from our DFT code's by a mean 0.004 eV (0.6% of their mean size), and by at most 0.03."], "outcome": "The top is a saddle that was converged on DFT's forces, with a negative curvature along its mode. DFT relaxations from its two sides gave the structures before and after it. Those could stop at 0.05 eV/Å, so either may be a shelf and no true minimum.", "top_above_the_reactants_eV": {"rev-vdW-DF2": 0.18, "r²SCAN+rVV10": 0.17, "optB88-vdW": 0.17, "RPBE": 0.76, "range": "0.59 eV, 184% of their mean size (0.01 eV without RPBE)"}, "reaction_energy_eV": {"rev-vdW-DF2": -0.36, "r²SCAN+rVV10": -0.46, "optB88-vdW": -0.36, "RPBE": -0.14, "range": "0.32 eV, 97% of their mean size (0.10 eV without RPBE)", "signs": "agree"}, "rates": {"about": "By transition-state theory, at kT/h over the highest in free energy of the top and the two sides, with no tunnelling, diffusion or count of equivalent paths. Where two fragments meet, a constant is per site, and is to be multiplied by both coverages. The adsorbate's atoms vibrate harmonically on a rigid slab, with imaginary modes and those under 50 cm⁻¹ raised to that, which understates the entropy of what is loosely bound.", "°C": [200, 300, 400], "forward": {"rev-vdW-DF2_zero_point_change_to_the_top_eV": -0.12, "rev-vdW-DF2_prefactor_over_the_top_at_300_°C_per_s": "3.1e+11", "log10_rate_constant_per_s": {"rev-vdW-DF2": [10.9, 11.0, 11.1], "r²SCAN+rVV10": [11.0, 11.0, 11.1], "optB88-vdW": [11.0, 11.0, 11.1], "RPBE": [4.7, 5.9, 6.7], "range": [6.3, 5.1, 4.4], "range_without_RPBE": [0.1, 0.0, 0.0]}}, "backward": {"rev-vdW-DF2_zero_point_change_to_the_top_eV": -0.13, "rev-vdW-DF2_prefactor_over_the_top_at_300_°C_per_s": "3.2e+12", "log10_rate_constant_per_s": {"rev-vdW-DF2": [8.2, 8.9, 9.5], "r²SCAN+rVV10": [7.2, 8.1, 8.8], "optB88-vdW": [8.2, 9.0, 9.6], "RPBE": [4.3, 5.8, 6.8], "range": [3.9, 3.2, 2.8], "range_without_RPBE": [1.0, 0.9, 0.8]}}}, "in_rev-vdW-DF2": {"apart": {"hfac*": "O to 1 Ir (×2); C to 1 Ir (×2)", "CH3OH*": "O to 1 Ir", "CH3O*": "O to 2 Ir", "Hhfac*": "O to 1 Ir; C to 1 Ir (×3)"}, "along_the_path": {"before": {"eV_against_the_top_on_the_structures_mesh": -0.03, "parting_O19–H20_Å": 1.05, "forming_O6–H20_Å": 1.55, "bonded": "O to 1 Ir (×3); C to 1 Ir (×3)"}, "top": {"eV_against_the_top_on_the_structures_mesh": 0.0, "parting_O19–H20_Å": 1.18, "forming_O6–H20_Å": 1.29, "bonded": "O to 1 Ir (×3); C to 1 Ir (×3)"}, "after": {"eV_against_the_top_on_the_structures_mesh": -0.37, "parting_O19–H20_Å": 2.26, "forming_O6–H20_Å": 0.99, "bonded": "O to 1 Ir; C to 1 Ir (×3); O to 2 Ir"}}, "at_the_top": {"bonds_to_the_slab_Å": {"O1–Ir(s)": [1.98], "C2–Ir(s)": [2.23], "C3–Ir(s)": [2.12], "C5–Ir(s)": [2.18], "O6–Ir(s)": [2.19], "O19–Ir(s)": [2.17]}, "own_bonds_Å": {"O1–C2": 1.35, "C2–C3": 1.44, "C3–C5": 1.52, "C5–O6": 1.43, "C5–C7": 1.53, "C7–F8": 1.34, "C7–F9": 1.37, "C7–F10": 1.36, "C2–C11": 1.53, "C11–F12": 1.36, "C11–F13": 1.36, "C11–F14": 1.35, "C15–O19": 1.46, "O19–H20": 1.18}, "bader_charge_e": -1.12, "bader_charges_e": {"O1": -0.94, "C2": 0.55, "C3": -0.09, "C5": 0.4, "O6": -0.99, "C7": 1.73, "F8": -0.63, "F9": -0.62, "F10": -0.65, "C11": 1.76, "F12": -0.64, "F13": -0.61, "F14": -0.63, "C15": 0.43, "O19": -1.03}, "work_function_eV": {"clean": 5.53, "with_it": 5.46}, "d_band_centre_of_the_bonded_atoms_when_clean_eV": -2.06, "largest_move_of_a_slab_atom_Å": 0.15, "wavenumbers_cm-1": "756i 45 51 53 59 61 83 99 120 136 160 165 195 205 219 229 244 272 289 330 381 390 446 463 488 513 523 530 550 593 605 669 694 695 799 824 893 937 964 988 1039 1053 1074 1110 1123 1127 1145 1189 1200 1251 1307 1366 1414 1426 1440 1466 2952 3037 3038 3049", "structure_Å": "O1 0.00 0.00 1.97; C2 0.26 -1.32 2.05; C3 -0.71 -2.37 1.90; H4 -0.52 -3.29 2.46; C5 -2.15 -2.28 1.42; O6 -2.55 -3.64 1.25; C7 -3.06 -1.58 2.44; F8 -2.71 -0.30 2.64; F9 -2.97 -2.22 3.65; F10 -4.37 -1.61 2.09; C11 1.48 -1.58 2.95; F12 1.81 -2.90 3.00; F13 1.21 -1.18 4.22; F14 2.56 -0.90 2.52; C15 -5.25 -4.53 2.87; H16 -4.43 -5.00 3.42; H17 -5.44 -3.52 3.26; H18 -6.16 -5.14 2.95; O19 -4.88 -4.45 1.47; H20 -3.78 -4.01 1.34; Ir(s) -0.22 0.44 0.06; Ir(s) 0.35 -2.30 0.06; Ir(s) -2.11 -1.41 -0.58; Ir(s) -1.60 -4.07 -0.68; Ir(s) -6.25 -3.58 0.04"}}, "notes": ["Whatever has over nine atoms other than H is in a wider cell than the rest. Each energy is taken against its own cell's clean slab."], "run_times": ["a search for a fragment's poses with the learned potential PET-MAD (134 atoms): 1,487 s on 16 vCPUs (AMD EPYC).", "a search for a step's saddles with the learned potential PET-MAD (140 atoms): 2,097 s on 16 vCPUs (AMD EPYC).", "rev-vdW-DF2 search for a saddle and its ends in our DFT code, with the learned potential PET-MAD choosing the steps, 2 runs (140 atoms): 1,193 to 36,514 s each on 16 vCPUs (AMD EPYC, Intel Xeon).", "rev-vdW-DF2 relaxation of a slab in our DFT code (120 atoms): 117 s on 16 vCPUs (AMD EPYC).", "rev-vdW-DF2 single point on a slab in our DFT code, with a search for lower electronic states, 3 runs (120 to 140 atoms): 104 to 699 s each on 16 vCPUs (AMD EPYC).", "r²SCAN+rVV10 single point on a slab in our DFT code, with a search for lower electronic states, 2 runs (120 to 140 atoms): 311 to 551 s each on 16 vCPUs (AMD EPYC).", "optB88-vdW single point on a slab in our DFT code, with a search for lower electronic states, 2 runs (120 to 140 atoms): 98 to 120 s each on 16 vCPUs (AMD EPYC).", "RPBE single point on a slab in our DFT code, with a search for lower electronic states, 2 runs (120 to 140 atoms): 76 to 78 s each on 16 vCPUs (AMD EPYC).", "searches for saddles and their ends with a learned potential, and not DFT (140 atoms): 33 s on one shared H100.", "rev-vdW-DF2 force constants of an adsorbate by finite differences in our DFT code, 4 runs (140 atoms): 2,490 to 3,756 s each on 16 vCPUs (Intel Xeon)."]}